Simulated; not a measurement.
{"formula": "Ba2Pd6BiTe", "space_group": "C2/m", "property": "plasma frequency and Fermi velocity", "method": {"name": "r²SCAN+rVV10", "program": "The DFT code and BoltzTraP2 26.3.1", "known_error": "In our tests on 28 metals, its plasma frequencies missed the measured ones by 13% in the median and were mostly too high, most of all in the magnets Fe and FeSn, at 1.7 and 2.6 times the measured."}, "notes": ["BoltzTraP2 interpolated the bands from 694 irreducible k-points. The sums over the Fermi surface are at 300 K, without spin–orbit coupling. The plasma frequency is Drude's, unscreened. All electrons are taken to have one mean free path λ, which isn't calculated. Correlations that make electrons heavier are left out."], "structure": {"cell": {"a": 12.963, "b": 5.659, "c": 8.923, "beta": 132.68}, "sites": [["Ba", "4i", 0.2467, 0, 0.7836], ["Pd", "4i", 0.2507, 0, 0.4056], ["Pd", "8j", 0.0158, 0.2515, 0.2678], ["Bi", "2a", 0, 0, 0], ["Te", "2d", 0, 0.5, 0.5]], "relaxed_in": "r²SCAN+rVV10", "starting_structure": "a calculated one from the Alexandria database"}, "values": {"plasma_frequency_eV": 2.69, "rms_fermi_velocity_1e5_m_per_s": 4.35, "resistivity_times_mean_free_path_1e-16_ohm_m2": 31.4, "lowest_plasma_frequency_eV": 2.52, "highest_plasma_frequency_eV": 2.9, "resistivity_times_mean_free_path_along_best_axis_1e-16_ohm_m2": 27.7, "resistivity_times_mean_free_path_along_worst_axis_1e-16_ohm_m2": 34.5}, "ground_state": {"method": "r²SCAN+rVV10", "program": "dft", "energy_above_hull_meV_per_atom": 138, "magnetic_order": "none"}, "notes_on_the_results": {"notes": ["The plasma frequency is 2.90 eV along b, 2.63 at 10° from c and 2.52 at 10° from the normal to the bc plane, with a root mean square of 2.69. On their own k-mesh, these sums have 0.35 states per eV and atom at the Fermi level.", "The resistivity times λ is 27.7 × 10⁻¹⁶ Ω m² along b, 32.7 at 20° from the normal to the bc plane and 34.5 at 20° from c, with a harmonic mean of 31.4."]}, "run_times": {"this_property": ["r²SCAN+rVV10 single point with band energies, 5 runs (10 atoms, 180 k-points): from 16 s (bands at 320 k-points) to 62 s (bands at 248 k-points) on 16 vCPUs, summing to 2.4 min.", "BoltzTraP2, band interpolation and Boltzmann transport, 3 runs (10 atoms, 5 bands): from 3 s (95 irreducible k-points) to 5 s (694 irreducible k-points) on 4 vCPUs (AMD EPYC), summing to 12 s.", "Together these used 40 vCPU-minutes."]}}